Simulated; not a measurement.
{"formula": "Mg2IrGe2", "space_group": "P4/mbm", "property": "Mössbauer parameters", "of": {"nucleus": "193Ir"}, "method": {"name": "r²SCAN", "program": "dft", "known_error": "These runs use's own PAW data, which differ from the ground state's."}, "notes": ["Spin–orbit coupling is left out, which can move the gradients at and beside Ir. In our tests it moved some heavy elements' by next to nothing, and Bi's in Bi₂Se₃ by over half."], "structure": {"cell": {"a": 6.393, "c": 4.172}, "sites": [["Mg", "4g", 0.1775, 0.6775, 0], ["Ir", "2b", 0, 0, 0.5], ["Ge", "4h", 0.3644, 0.8644, 0.5]], "relaxed_in": "r²SCAN", "starting_structure": "a calculated one from the Open Quantum Materials Database"}, "values": {"sites": {"Ir": {"isomer_shift_mm_per_s": -0.28, "quadrupole_splitting_mm_per_s": 4.57, "Vzz_1e21_V_per_m2": 29.6, "asymmetry": 0, "Vzz_axis": "along c"}}}, "ground_state": {"method": "r²SCAN", "program": "dft", "energy_above_hull_meV_per_atom": 26, "magnetic_order": "none"}, "notes_on_the_results": {"notes": ["The parameters are for atoms at rest. Velocities are for the γ ray of 73 keV. The splitting has the sign of eQVzz, for the ground level's tabulated quadrupole moment Q of +751 mb (Stone, IAEA, INDC(NDS)-0833, 2021).", "By Löwdin's projections in the DFT code, Ir's d orbitals hold 8.30 electrons, and dxy + dx²−y² − (dxz + dyz)/2 − dz² is −0.34, with z along the axis of Vzz. These counts move charge from anions to cations, so they compare only between sites with like neighbours, and to about 0.03 electron. A positive imbalance makes Vzz more positive, but uneven p orbitals, which aren't counted, often outweigh it.", "The isomer shift is against Ir metal, from the density at the nucleus by a straight line that is fitted to the measured shifts of 7 sites. So few sites make the known error itself unsure, and five of them are complex ions, which we calculated in salts of our own choice."]}, "run_times": {"this_property": ["r²SCAN single point with electric field gradients (10 atoms, 2,268 k-points): 69 s on 4 vCPUs (Intel Xeon).", "r²SCAN single point with electric field gradients on a coarser k-mesh as a check (10 atoms, 1,078 k-points): 51 s on 4 vCPUs (Intel Xeon).", "r²SCAN single point (10 atoms, 504 k-points): 20 s on 4 vCPUs (AMD EPYC).", "Together these used 9.3 vCPU-minutes."]}}